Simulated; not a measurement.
{"formula": "InSb2Se", "space_group": "R3m", "property": "optical response and colour of a metal", "method": {"name": "r²SCAN+rVV10", "program": "dft", "known_error": "In our tests on 21 metals, its reflectance near 633 nm missed the measured one by 4 percentage points in the median, but by 19 to 28 in copper, TiN and AuAl₂, and in an earlier test by 38 in VN."}, "notes": ["The spectrum is that of independent particles, without local fields or spin–orbit coupling. The free electrons' damping isn't calculated, but taken as 0.1 eV. The transitions between bands are smeared by 0.1 eV, and their lifetimes, which would smooth peaks and dips, are left out.", "A reflectance is a flat surface's at normal incidence, and the colour is that of its mirror reflection in daylight. They and ε are means over polarisations. The film is free-standing and has that mean ε, and the sunlight is AM1.5G. The sphere is far smaller than the wavelength, and a value for a range is a mean over photon energy. The dip is the lowest clear local minimum from 390 to 750 nm, and its place is only rough.", "Local fields would change ε most for light polarised perpendicular to its layers.", "The lowest plasmon is taken as the first energy at which ε₁ rises through zero with an ε₂ under 2, or under 5 if that zero is sharp. The strongest peak of energy loss can lie far higher. Over 8 eV ε₁ often grazes zero, so the plasmon can be many eV wide, and another zero could have counted. Its energy hasn't been tested against measurement."], "values": {"unscreened_plasma_energy_of_free_electrons_eV": 3.88, "least_unscreened_plasma_energy_over_polarisations_eV": 3.65, "polarisation_of_plasmon_and_onset": "none, as they are those of the mean ε", "lowest_plasmon_eV": 14.99, "interband_onset_eV": 0.72, "reflectance_percent": {"450 nm": 52, "550 nm": 54, "633 nm": 51, "650 nm": 50}, "permittivity_at_633_nm": {"ε1": 14, "ε2": 22}, "dip_in_reflectance": {"wavelength_nm": 410, "reflectance_percent": 48}, "interband_ε2": {"0.5 eV": 0.55, "0.75 eV": 1.5, "1 eV": 12, "1.25 eV": 19, "1.5 eV": 14, "2 eV": 23, "3 eV": 16, "5 eV": 5.5}, "colour_CIELAB": {"L*": 78, "a*": -2, "b*": 1, "C*": 2}, "sunlight_absorbed_by_an_opaque_piece_percent": 51, "daylight_through_a_10_nm_film_percent": 19, "width_of_hyperbolic_range_eV": 0.0, "absorption_of_a_small_sphere_in_water_um2_per_um3": {"400 to 700 nm": 11, "700 to 1350 nm": 4.3}, "mean_interband_ε2_from_800_to_2500_nm": 10}, "structure": {"cell": {"a": 4.101, "c": 23.565}, "sites": [["In", "3a", 0, 0, 0], ["Sb", "3a", 0, 0, 0.2374], ["Sb", "3a", 0, 0, 0.5008], ["Se", "3a", 0, 0, 0.7233]], "relaxed_in": "r²SCAN+rVV10", "starting_structure": "a calculated one from the Alexandria database"}, "ground_state": {"method": "r²SCAN+rVV10", "program": "dft", "energy_above_hull_meV_per_atom": 80, "magnetic_order": "none"}, "notes_on_the_results": {"notes": ["The free electrons' plasma energy is 3.88 eV (4.0 across c and 3.7 along c). The mean ε₁ first rises through zero at 0.73 eV, but with an ε₂ of 5.0 that is too damped to count as a plasmon. The lowest zero that is sharp, or has little loss, is the plasmon at 14.99 eV. By axis, the lowest plasmons are: 0.74 eV across c and none under 8 eV (a zero at 0.72 eV is too damped) along c.", "Up to 8 eV, the mean ε₂ of the transitions between bands has local peaks of 21 at 1.2 eV, 24 at 2.2 eV, 20 at 3.3 eV and 5.7 at 6.3 eV. It first reaches 1 at 0.72 eV. A clear window, in which it stays under 1 just above the plasmon, is looked for only where the plasmon lies under 5 eV.", "At 633 nm, depending on the polarisation, it reflects 53% across c and 46% along c, a contrast of 7 points.", "Between 0.5 and 5 eV, a small sphere of it in water absorbs with its most prominent peak at 0.71 eV, where its cross-section for each volume is 14 μm² per μm³ and ε is −3.1 + 4.9i for the polarisation that absorbs most. By 5 eV that cross-section has risen further, to 91. The sphere's plasmon needs ε₁ near −3.5 and a small ε₂.", "From 3.22 eV to 3.43 eV, ε₁ is negative for one polarisation and positive for another, and that is the widest of several such stretches. But to count as hyperbolic it has to be larger in size than ε₂ in both, and no such range is 0.05 eV wide. Within that stretch it comes nearest at 3.36 eV, where ε is −2.5 + 17i across c and 3.8 + 27i along c."]}, "run_times": {"this_property": ["r²SCAN+rVV10 single point with independent-particle optics (4 atoms, 578 k-points, 289-point k-mesh for the optics, 62 bands, k·p interpolation between the k-points): 45 s on 4 vCPUs (AMD EPYC)."]}}